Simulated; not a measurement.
{"formula": "VCoSi", "space_group": "Pnma", "property": "surface energy and band edges", "of": {"face": "(0 0 1)", "termination": "V, with Si at 0.44 Å beneath it as cut"}, "method": {"name": "r²SCAN on a slab", "program": "dft", "known_error": "Magnets with a gap are untested, and on ten faces of other crystals ionisation energies were on average 0.8 eV too low in r²SCAN and 0.4 eV off in HSE06, and up to 1.7 and 1.1 too low."}, "notes": ["Those differ slightly, which adds to the error of any difference between the runs, and can by itself fail a check.", "The slab was started in the crystal's magnetic order, and no other was tried at the face.", "The band edges given are the crystal's own.", "The surface stress is rough: in our test on one face of a metal, it went from 0.8 to 1.9 N/m with the mesh and the thickness.", "The moments are sizes, for each element's outermost atoms, however deep those lie. Each is within a sphere whose radius is about 0.4 of its atom's shortest bond, so a change in that bond at the face changes the value by that alone.", "The cut breaks 28.3 V–Co (2.65 to 2.66 Å), 18.9 V–Si (2.56 Å), 9.4 Co–Si (2.27 Å) and 9.4 V–V (3.09 Å) bonds per nm², for the two new faces together.", "The slab's atoms weren't shaken in DFT, so any distortion that orders the orbitals at the face may have been missed. In our tests with a U on six faces whose ions have a choice of orbitals, shaking lowered two surface energies, by 12 and 23%.", "The slab is bare and stoichiometric. A learned potential (PET-OMat) chose its cut and starting positions, from which r²SCAN relaxed it, with its middle held. A reconstruction may have been missed.", "The remaining notes are on the crystal's structure and ground state.", "r²SCAN can choose the wrong magnetic order, or give one to a crystal that really has none."], "caution": "Some of these results are doubtful; see the notes after them.", "structure": {"cell": {"a": 5.911, "b": 3.584, "c": 6.75}, "sites": [["V", "4c", 0.022, 0.25, 0.184], ["Co", "4c", 0.143, 0.25, 0.5623], ["Si", "4c", 0.2673, 0.25, 0.8811]], "relaxed_in": "r²SCAN", "starting_structure": "a measured one from the Crystallography Open Database", "slab": {"atoms": 36, "thickness_A": 20.2, "surface_cell": {"a": 3.58, "b": 5.91, "gamma": 90.0}}}, "values": {"surface_energy_J_per_m2": 2.93, "ionisation_energy_eV": 3.96, "electron_affinity_eV": 3.84, "work_function_eV": 3.9, "gap_at_face_eV": 0.0, "tensile_surface_stress_averaged_over_directions_N_per_m": 0.1, "outer_atoms_move_out_from_slab_middle_A": {"V": -0.14}, "moment_within_spheres_of_topmost_atoms_μB": {"V": 2.02}, "their_moment_within_spheres_in_the_crystal_μB": {"V": 1.05}}, "ground_state": {"method": "r²SCAN", "program": "dft", "energy_above_hull_meV_per_atom": 0, "magnetic_order": "antiferromagnetic"}, "notes_on_the_results": {"notes": ["The slab has no gap. That may be because its faces have states of their own, but also because its d or f electrons have filled other orbitals than in the crystal, so all its values are doubtful.", "HSE06 finds no gap in the crystal.", "The remaining notes are on the crystal's structure and ground state.", "Calculated moments can open a gap as narrow as this crystal's in one that is really a metal, as r²SCAN's do in TaSe₂, though a real gap may also be wider."]}, "run_times": {"this_property": ["The learned potential PET-OMat, first guess at the structure, which DFT may not use (12 atoms): 13 s on 4 vCPUs (AMD EPYC).", "The learned potential PET-OMat, screening and relaxations of candidate slabs, 3 runs (at most 96 atoms): from 58 s (1 face) to 2.4 min (13 faces) on 16 vCPUs, summing to 4.3 min.", "r²SCAN relaxation in a fixed cell, 7 runs (spin-polarised, cell with vacuum): from 50 s (24 atoms, 28 k-points, 5 steps) to 4.5 min (60 atoms, 24 k-points, 3 steps) on 16 vCPUs (AMD EPYC), summing to 16 min.", "r²SCAN single point, 7 runs (spin-polarised): from 66 s (12 atoms, 1,600 k-points) to 5.3 min (60 atoms, 54 k-points, cell with vacuum) on 16 vCPUs (AMD EPYC), summing to 20 min.", "r²SCAN relaxation in a fixed cell, 2 runs (spin-polarised, cell with vacuum, 4 steps): 58 min (60 atoms, 55 k-points) and 4.9 h (96 atoms, 24 k-points) on 16 vCPUs (AMD EPYC).", "r²SCAN single point (96 atoms, 54 k-points, spin-polarised, cell with vacuum): 53 min on 32 vCPUs (AMD EPYC).", "r²SCAN single point (60 atoms, 112 k-points, spin-polarised, cell with vacuum): 85 min on 16 vCPUs (AMD EPYC).", "HSE06 single point with band energies, 2 runs (12 atoms, 54 k-points, spin-polarised): 15 min (bands at 5 k-points) and 18 min (bands at 8 k-points) on 16 vCPUs (AMD EPYC).", "HSE06 single point (12 atoms, 54 k-points, spin-polarised): 2.4 min on 16 vCPUs (AMD EPYC).", "r²SCAN single point with band energies, 2 runs (12 atoms, bands at 1 k-point, spin-polarised): 14 s (54 k-points) and 25 s (160 k-points) on 4 vCPUs (AMD EPYC).", "Together these used 165 vCPU-hours.", "These runs were for 3 cuts of its faces together."]}}